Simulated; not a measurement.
{"formula": "CuPS3", "space_group": "P4_2/mnm", "property": "spin–orbit splittings at the band edges", "method": {"name": "r²SCAN with spin–orbit coupling", "program": "dft", "known_error": "In our tests on 11 semiconductors with no atom heavier than tellurium, r²SCAN's split-off energies were typically 5% under the measured ones (in Carrier and Wei, arXiv:cond-mat/0403409), while its gaps are usually too narrow, and its spin splittings have had only one test against measurement (Sakano et al., arXiv:1205.3005)."}, "notes": ["The bands, and so the gap, were made self-consistent with spin–orbit coupling, with no atom moved.", "The crystal has an inversion, which with time reversal keeps every level twofold, so no band's spins are split.", "Coordinates of k are in the reciprocal axes of the conventional cell.", "The remaining notes are on the crystal's structure and ground state.", "r²SCAN puts Cu's and Ag's filled d levels too high, so such a compound's gap is typically 0.6 to 1.1 eV too narrow, and can close."], "values": {"r²SCAN_gap_without_the_coupling_eV": 1.41, "r²SCAN_gap_with_the_coupling_eV": 1.4, "valence_top_at": "near k = (0.38, 0.38, 0)", "conduction_bottom_at": "near k = (0, 0, 0.4)", "valence_spin_splitting_meV": 0, "valence_spin_splitting_coefficient_α_eV_Å": 0, "conduction_spin_splitting_meV": 0, "conduction_spin_splitting_coefficient_α_eV_Å": 0}, "measured": ["Measured: band gap 2.2 eV (298 K, UV-vis diffuse reflectance)."], "structure": {"cell": {"a": 5.318, "c": 14.904}, "sites": [["Cu", "4d", 0, 0.5, 0.25], ["P", "4e", 0, 0, 0.0957], ["S", "4f", 0.209, 0.209, 0], ["S", "8j", 0.2671, 0.2671, 0.3365]], "relaxed_in": "r²SCAN", "starting_structure": "a calculated one from the Materials Project"}, "ground_state": {"method": "r²SCAN", "program": "dft", "energy_above_hull_meV_per_atom": 0, "magnetic_order": "none"}, "notes_on_the_results": {"notes": ["Without the coupling, neither edge is a threefold level that lies clear of the other bands, so no split-off energy is given."]}, "run_times": {"this_property": ["r²SCAN+SOC single point with band energies (20 atoms, 32 k-points, with a search for the band edges): 4.8 min on 16 vCPUs (AMD EPYC)."]}}